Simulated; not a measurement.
{"formula": "BiGeTe3", "space_group": "P-31m", "property": "point defect", "of": {"defect": "interstitial H"}, "method": {"name": "r²SCAN+rVV10 supercell at one k-point, searched from several starting structures in PBEsol, corrected for its size, and set against HSE06's band edges", "program": "VASP 6.6.1, with our DFT code for the band edges and the permittivity, and pydefect 0.10.1 for the correction", "known_error": "Hydrogen's levels were 0.07 eV from measured ones on average in eight semiconductors; formation energies were 0.5 eV off for Schottky and Frenkel pairs, nearly all in halides, and a like calculation of neutral oxygen vacancies was 0.8 eV off."}, "notes": ["H₂ is taken as no richer than at 1000 K and 1 bar, and all else is at 0 K.", "Only its likeliest places were calculated, so a lower one may have been missed. Only the nearest neighbours are listed, so longer bonds may be left out.", "The remaining notes are on the crystal's structure and ground state.", "Without spin–orbit coupling, the gap in r²SCAN+rVV10 of a compound of Pb, Bi or Po can be far wider than the real one, as it is in PbTe and Bi₂Te₃.", "With spin–orbit coupling a gap in r²SCAN+rVV10 is usually too narrow, so it needn't be nearer the real one than the gap without."], "caution": "Some of these results are doubtful; see the notes after them.", "values": {"host_band_gap_eV": 0.75, "stable_charges": [1, -1], "transition_levels": [{"charges": "+1/-1", "above_valence_band_eV": 0.32, "below_conduction_band_eV": 0.43}], "formation_energy_with_fermi_level_at_valence_band_top_eV": {"+1": 1.32, "-1": 1.96}, "formation_energy_with_fermi_level_in_mid_gap_eV": 1.58, "growth_for_these_energies": {"favours_the_defect": "most", "chemical_potentials_from_elements_at_0_K_eV": {"H": -0.71}, "in_equilibrium_with": ["H₂ gas at 1000 K and 1 bar"]}}, "structure": {"cell": {"a": 7.359, "c": 7.258}, "sites": [["Bi", "2c", "1/3", "2/3", 0], ["Ge", "2e", 0, 0, 0.1661], ["Te", "6k", 0.3349, 0, 0.277]], "relaxed_in": "r²SCAN+rVV10", "starting_structure": "a calculated one, made by putting other elements into a structure from the Materials Project or the Crystallography Open Database and relaxing it with the learned potential PET-OMat"}, "ground_state": {"method": "r²SCAN+rVV10", "program": "our DFT code", "energy_above_hull_meV_per_atom": 0, "magnetic_order": "none"}, "notes_on_the_results": {"notes": ["Charges from +1 to −1 were calculated, in a supercell of 50 atoms whose images lie 10.3 Å apart. There, at one mean-value k-point, away from Γ, VASP relaxed 13 defect structures with PBEsol, and then, with r²SCAN+rVV10, the best at each charge that the defect held. A relaxation stops, often at its first step in the second functional, once it is predicted to gain under 4 meV more in the first or 8 meV in the second, and that gain is counted. One that runs out of steps may have up to 50 meV left. The size correction (after Kumagai and Oba) uses a static permittivity of 11 to 36 by axis, from our DFT code's perturbation theory with r²SCAN. That functional gives this crystal a direct gap of only 0.54 eV, so the permittivity is a rough one, from a coarse k-mesh that avoids the points of high symmetry.", "Aligned by the mean electrostatic potential, HSE06's valence-band top lies 0.13 eV below r²SCAN+rVV10's, and its conduction-band bottom 0.13 eV above r²SCAN+rVV10's, whose gap is 0.49 eV with the supercell's settings. Spin–orbit coupling is left out, and may narrow that gap by up to about 1 eV. Unless it is said below, a deep level stays put while those edges move, so its depth changes by that edge's shift.", "The level (+1/−1) takes more than one electron at once (negative U), and there the charge 0 lies 0.31 eV higher by a hydrogen-like estimate.", "At a charge of +1, it has 2 Te at 1.84 to 2.14 Å. At a charge of −1, it has 1 Ge at 1.55 Å."]}, "run_times": {"this_property": ["Our DFT code, r²SCAN single point, 2 runs (10 atoms): 6 s (36 k-points) and 9 s (5×5×5 k-mesh) on 4 vCPUs (AMD EPYC).", "Our DFT code, r²SCAN single point with band energies (10 atoms, 81 k-points, bands at 66 k-points): 9 s on 16 vCPUs (AMD EPYC).", "Our DFT code, r²SCAN single point with band energies, 2 runs (10 atoms, 81 k-points): 10 s (bands at 22 k-points) and 10 s (bands at 21 k-points) on 4 vCPUs (AMD EPYC).", "Our DFT code, HSE06 single point with band energies (10 atoms, 4×4×4 k-mesh, bands at 1 k-point): 49 s on 16 vCPUs (AMD EPYC).", "Our DFT code, r²SCAN single point with band energies (10 atoms, 4×4×4 k-mesh, bands at 4 k-points): 7 s on 4 vCPUs (Intel Xeon Platinum 8488C).", "Our DFT code, r²SCAN DFPT permittivity and Born charges with their ground state (10 atoms, 3×3×3 k-mesh): 6.8 min on 4 vCPUs (Intel Xeon 6975P-C).", "Our DFT code, r²SCAN DFPT Γ-point phonons with their ground state (10 atoms, 3×3×3 k-mesh): 20 min on 4 vCPUs (AMD EPYC 9R45).", "pydefect, finite-size charge corrections, 13 runs: 2 to 3 s each on 4 vCPUs (AMD EPYC), summing to 28 s.", "Its runs, timed or not, include those on the perfect crystal, and any on an element, but not those behind its hull of competing phases."]}}